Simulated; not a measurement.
{"title": "A matched pair for the selective deposition of HfO₂: Hf(NMe₂)₄, with no inhibitor, on NiAl(110) and on HfO₂", "precursor": "Hf(NMe₂)₄ [tetrakis(dimethylamido)hafnium]", "series": ["Selective deposition: Hf(NMe₂)₄ [tetrakis(dimethylamido)hafnium], with no inhibitor, on two surfaces. The first is each member in turn, and the second is amorphous HfO₂ with 6.7 OH per nm²"], "method": "Plane-wave PAW DFT, on periodic slabs. Learned potentials quenched any glass and proposed the poses and paths, and r²SCAN+rVV10 refined the lowest, so it gives the structures, bond lengths and charges. The other functionals' energies are single points on those structures, with hybrids only where the slab has a gap. A lower pose or path may exist, and only a few sorts of first reaction were searched.", "known_errors": "Such calculations failed our test of whether they predict a measured selectivity. A kinetic rule, which we fixed beforehand, turned their energies into a call of growth on one surface, on the other, or with no selectivity. It was right for 22 of 50 published cases (44%), where always saying “no selectivity” is right for 25. Of the 25 selective cases it got 6 and had 3 backwards, and it called 9 of the other 25 selective. Where all the functionals agreed it was right for 19 of 38. On 24 further cases it got 11, as does that same guess. This tests the slabs, the energies and that rule together, and says nothing of any one energy's accuracy. The simpler comparisons of rates that are given here weren't tested themselves, and neither they nor the methods' agreement should be read as a forecast of whether or where a film grows. Each surface is one small, ideal patch, which is taken to stay as it is. A rate is that of the most reactive site that was found, however scarce, so a face with few such sites can seem as reactive as one with many. Steps, grain boundaries, dirt, later reactions, the precursor's decomposition in the gas and the growth of nuclei are left out, so a ratio of first steps' rates isn't a film's selectivity. This method's transition states missed our check against measurements: r²SCAN+rVV10 put 18 of 19, mostly of small molecules on silicon and metals, lower against the gas than experiments do, and was off by 0.38 eV on average (76% of their mean size, or 3.7 decades in a rate at 250 °C), and rev-vdW-DF2 by 0.30 eV (59%). A second check judged r²SCAN+rVV10's mean errors by pass marks that we fixed beforehand. Its measurements are mostly of small molecules, and its desorptions mostly of weakly bound ones, near 200 K. The 55 free-energy barriers to desorption from metals were 22% off, mostly too high, which passes, but is no better than guessing one value for all (rev-vdW-DF2 was 30% off, mostly too low, and misses). Without Au and Ag r²SCAN+rVV10's error is 32%, which would miss. The 31 on bare oxides and graphite were 18% off, which passes (rev-vdW-DF2 was 29% off, and misses). The 20 prefactors of desorption were 1.5 decades off, mostly too high, which only just passes, but is no better than guessing one value for all. The 16 free-energy barriers to a first reaction on metals were 26% off, mostly too low, which misses (rev-vdW-DF2 was 26% off, mostly too low, and misses). The 14 free-energy barriers to a layer's decomposition on metals were 51% off, mostly too high, which misses, and is no better than guessing one value for all (rev-vdW-DF2 was 50% off, and misses). The worst was four times too high, in a perfect layer that left its fragments no free site, and 3 more layers gave no value. The 10 chances that a precursor reacts at a collision were 4.2 decades off, too high in 8, which misses, and is no better than guessing one value for all (rev-vdW-DF2 was 4.0 decades off, too high in 8, and misses). About half of those references are our estimates from the dose that saturates a face, whereas the calculation is for its best site. The 12 chances that H₂ or CH₄ reacts at a collision with a metal were 1.6 decades off, too high in 12, which passes (rev-vdW-DF2 was 1.0 decades off, too high in 10, and passes). The 43 full layers' densities were 27% off, which misses. On metals the outcome was right for 42 of 43 molecules that react on heating, and 18 of 27 that leave whole, which misses. Another 5 of its slowest cases hadn't ended. No rate was checked for a precursor of Mo, Ru or Hf, on a native oxide, or for any precursor on a layer.", "definitions": "Energies are electronic ones, in eV, with no zero-point term. A binding energy, a top and a reaction energy count from the surface and the molecule apart, and are negative where they lie lower. A reaction's top is its highest saddle, or what stands in for one, and its products may lie higher still. Its barrier is that top above the whole molecule's bound state, as it's given. No barrier was searched between that state and the gas or a path's start, so the desorption barrier is taken as the binding's size. A reaction's values are those of the site where its path was followed, and its product may lie lower at another. A table of the fastest reaction's rates takes each method's own fastest at each temperature. A star marks what is bound to the surface, and ·H a molecule or ligand that has taken up a hydrogen.", "rates": {"about": "Rates are by transition-state theory, from each named method's energies on r²SCAN+rVV10's structures, with a value for each temperature. The spread is the range of the methods' logarithms. rev-vdW-DF2 and optB88-vdW are close kin, so their agreement shows little. Gases are ideal, with their translation, rigid rotation, symmetry number and spin. Calculated vibrations are r²SCAN+rVV10's harmonic ones, of the whole molecule and of the surface's light atoms that it engages. A small imaginary one counts as real, and any under 50 cm⁻¹ is raised to that. Estimated vibrations come from a rule of ours, which turns a gas's rigid motions into soft vibrations and is fitted to calculated ones, so their prefactors are only typical ones. On 919 calculated states, most of them outside that fit, it misses the free energy's thermal part by 12% on average (about 13-fold in a rate at 280 °C), and by far more with bulky ligands, so it's shifted to match a like calculated state where there is one. Every site is taken to cover 0.2 nm², to match the calculated one, to ignore its neighbours and to trap each molecule that strikes it while it's empty. Desorption follows from that by detailed balance. “At once” marks a constant over kT/h, about 10¹³ s⁻¹, where this theory fails and no spread is given. A reaction's rate is how fast an unreacted site is converted for good, if that were its only reaction. A product can fall back until its by-product leaves, or until a further step uses it up, which is assumed to take a second. Only the time that a site spends unreacted is counted, so a rate can exceed that step's. An H atom that splits off an arriving molecule on a metal is assumed not to return. The rate includes the wait for a molecule, so it can't exceed the collisions, and methods that all reach that limit may still differ on the barrier. Tunnelling, other conformers and a weakly bound molecule's free gliding are left out, so the spread isn't the whole error. These are single steps on an ideal face, and not rates of growth.", "celsius": [150, 250, 350], "pressures_Pa": {"precursor": 10}}, "surfaces": {"NiAl(110)": {"is": "bare NiAl(110)", "work_function_eV": {"r²SCAN+rVV10": 4.87}}, "HfO₂": {"is": "amorphous HfO₂ with 6.7 OH per nm²", "note": "This is one patch of 1.2 nm² of one glass, whose sites differ from each other and from other patches'.", "slab's_band_edges_from_the_vacuum_eV": {"r²SCAN+rVV10": {"highest_filled": -5.69, "lowest_empty": -1.4}, "HSE06-D3(BJ)": {"highest_filled": -6.39, "lowest_empty": -1.07}}}}, "precursor_on_the_clean_surfaces": {"NiAl(110)": {"cell": "0.92 nm², 64 atoms before the gas, 3×3 k-points and 510 eV", "doubts": ["Some of these results are doubtful; see the notes after them."], "whole_molecule": {"held_by": "2 bonds between its N and the face's Al, 1 bond between its Hf and the face's Ni and 2 bonds between its Hf and the face's Al", "shortest_distances_Å": {"its N to the face's Al": 1.99, "its Hf to the face's Ni": 2.67, "its Hf to the face's Al": 3.29}, "its_most_stretched_bond": "Hf–N, by 15%", "bader_charge_of_the_bound_molecule_e": -0.48, "binding_energy_eV": {"r²SCAN+rVV10": -2.44, "rev-vdW-DF2": -2.14, "optB88-vdW": -2.37, "spread": "0.30 eV (12%)"}, "vibrations": "calculated", "desorption": {"log10_rate_constant_per_second": {"r²SCAN+rVV10": [-3.9, 1.3, 4.9], "rev-vdW-DF2": [-0.3, 4.3, 7.3], "optB88-vdW": [-3.1, 2.0, 5.4], "spread": [3.6, 3.0, 2.4]}}}, "fastest_reaction_by_r²SCAN+rVV10_at_250_C": {"equation": "Hf(NMe₂)₄ → C₈H₂₃HfN₄* + H*, by C–H scission", "doubts": ["Some of these results are doubtful; see the notes after them."], "sort": "scission of one of its C–H bonds", "lengths_at_its_top_Å": {"C–H, parting": 1.59}, "bader_charge_of_the_gas's_atoms_at_its_end_e": -1.56, "barrier_eV": {"r²SCAN+rVV10": 0.95, "rev-vdW-DF2": 1.01, "optB88-vdW": 1.14, "spread": "0.19 eV (20%)"}, "reaction_energy_eV": {"r²SCAN+rVV10": -2.28, "rev-vdW-DF2": -1.78, "optB88-vdW": -1.87, "spread": "0.50 eV (22%)"}, "vibrations": "calculated and estimated", "notes_on_the_results": {"doubts": ["By r²SCAN+rVV10 at 250 °C its H could return within a second, so its rate holds only if that H is carried off.", "On its path the molecule comes near its periodic image, so the values include that contact.", "Its reaction energy is that of a lower form of the product, to which no way was calculated."]}}, "log10_rate_of_the_fastest_reaction_per_site_per_second": {"r²SCAN+rVV10": [3.5, 4.1, 4.0], "rev-vdW-DF2": [2.8, 3.9, 2.8], "optB88-vdW": [1.3, 3.4, 3.5], "spread": [2.2, 0.7, 1.2]}, "other_reactions": [{"equation": "Hf(NMe₂)₄ → Hf(NMe₂)₃* + NMe₂*", "doubts": ["Some of these results are doubtful; see the notes after them."], "r²SCAN+rVV10": {"reaction_energy_eV": -1.85}, "notes_on_the_results": {"doubts": ["At 250 °C its product mostly falls back.", "Its saddle is very loose, or another motion's.", "On its path the molecule comes near its periodic image, so the values include that contact."]}}], "notes_on_the_results": {"doubts": ["The bound molecule comes within 2.1 Å of its periodic image, so its energy includes that contact."]}}, "HfO₂": {"cell": "1.19 nm², 105 atoms before the gas, 1×1 k-points and 540 eV", "doubts": ["Some of these results are doubtful; see the notes after them."], "whole_molecule": {"held_by": "1 bond between its Hf and the face's O, 1 bond between its N and the face's Hf and 1 hydrogen bond between its N and the face's H", "shortest_distances_Å": {"its Hf to the face's O": 2.13, "its N to the face's Hf": 2.33, "its N to the face's H": 1.88}, "its_most_stretched_bond": "Hf–N, by 11%", "bader_charge_of_the_bound_molecule_e": 0.07, "binding_energy_eV": {"r²SCAN+rVV10": -2.19, "rev-vdW-DF2": -1.83, "optB88-vdW": -2.14, "HSE06-D3(BJ)": -2.18, "ωB97M-V": -2.24, "spread": "0.41 eV (19%)"}, "vibrations": "calculated", "desorption": {"log10_rate_constant_per_second": {"r²SCAN+rVV10": [-2.5, 2.2, 5.5], "rev-vdW-DF2": [1.7, 5.7, 8.3], "optB88-vdW": [-1.9, 2.7, 5.9], "HSE06-D3(BJ)": [-2.4, 2.3, 5.5], "ωB97M-V": [-3.2, 1.7, 5.0], "spread": [4.9, 4.0, 3.3]}}}, "fastest_reaction_by_r²SCAN+rVV10_at_250_C": {"equation": "O–H* + Hf(NMe₂)₄ → O–Hf(NMe₂)₃* + HNMe₂", "doubts": ["Some of these results are doubtful; see the notes after them."], "sort": "exchange of its NMe₂ with the face's O–H", "lengths_at_its_top_Å": {"O–H, parting": 1.1, "H–N, forming": 1.5, "Hf–O, forming": 2.56}, "barrier_eV": {"r²SCAN+rVV10": 0.13, "rev-vdW-DF2": 0.16, "optB88-vdW": 0.12, "HSE06-D3(BJ)": 0.13, "ωB97M-V": 0.11, "spread": "0.05 eV (38%)"}, "desorption_barrier_of_the_by_product_eV": {"r²SCAN+rVV10": 1.08, "rev-vdW-DF2": 0.94, "optB88-vdW": 1.08, "HSE06-D3(BJ)": 0.92, "ωB97M-V": 1.17, "spread": "0.25 eV (23%)"}, "vibrations": "calculated and estimated", "notes_on_the_results": {"doubts": ["Another proposed path, which might be lower, came to nothing in DFT."]}}, "log10_rate_of_the_fastest_reaction_per_site_per_second": {"r²SCAN+rVV10": [4.1, 4.1, 4.0], "rev-vdW-DF2": [4.1, 4.1, 3.9], "optB88-vdW": [4.1, 4.1, 4.0], "HSE06-D3(BJ)": [4.1, 4.1, 4.0], "ωB97M-V": [4.1, 4.1, 4.0], "spread": [0.0, 0.0, 0.1]}, "other_reactions": [{"equation": "Hf(NMe₂)₄ → HfC₈H₂₄N₄(H)*, with what it took from the face in brackets", "no_result": "DFT followed it, but its top, its product or its rate was unsound, so its values are left out. As calculated it wasn't clearly faster than those that are given, though it might be."}, {"equation": "Hf(NMe₂)₄ → Hf(NMe₂)₃* + NMe₂*", "no_result": "DFT followed it, but its top, its product or its rate was unsound, so its values are left out. As calculated it wasn't clearly faster than those that are given, though it might be."}], "notes_on_the_results": {"doubts": ["The face has rearranged under the bound molecule, in that 1 of its Hf–O bonds parted. The binding includes that, and no barrier to it was searched for."]}}}, "comparison": {"about": "These are calculated steps on ideal slabs, and no forecast of whether or where a film grows, even where the methods agree. A rule that we built on such steps called 22 of 50 published cases of selective deposition rightly (44%), where always saying “no selectivity” gets 25. What follows comes from the same states as the rates above. The precursor's uptake is how often an empty site gains it for at least a second. Where the bound molecule stays that long, every collision is assumed to count, less any that a calculated saddle before that state turns back. Otherwise it's the collisions times the chance of its likeliest reaction that leaves its central atom there. It has a range where a product can fall back or carry that atom off, or where the whole molecule, if it ignored its neighbours, would fill most sites but leaves within a second, as the further step that uses that state up takes a second or no time. Where r²SCAN+rVV10 has a by-product leave within that second, its calculated exit is the further step, and gives no range.", "log10_of_the_precursor's_uptake_on_NiAl(110)_over_that_on_HfO₂": {"r²SCAN+rVV10": [0.0, 0.0, 0.0], "rev-vdW-DF2": [0.0, -0.1, -1.1], "optB88-vdW": [0.0, 0.0, -0.5], "spread": [0.0, 0.1, 1.1]}, "at_250_C": "By r²SCAN+rVV10, on NiAl(110) the precursor is taken up by reacting (Hf(NMe₂)₄ → C₈H₂₃HfN₄* + H*, by C–H scission), at about 10^4 s⁻¹. On NiAl(110) that holds only if the H that it loses doesn't return. On HfO₂ the precursor is taken up by reacting (O–H* + Hf(NMe₂)₄ → O–Hf(NMe₂)₃* + HNMe₂), at about 10^4 s⁻¹. Its calculated uptake is within tenfold on the two by all 3 methods. It's over 1 s⁻¹ on both by all 3 methods."}, "run_times": {"about": "Measured hours of all the calculations that this pair draws on, most of which other records share. A card is a GPU.", "programs": ["dft", "dft", "PET-MAD-S 1.6.0", "simple-dftd3 1.7"], "r²SCAN+rVV10": {"core_hours": 458.08}, "rev-vdW-DF2": {"core_hours": 14.54}, "optB88-vdW": {"core_hours": 20.83}, "HSE06-D3(BJ)": {"core_hours": 3.02, "card_hours": 0.06}, "ωB97M-V": {"core_hours": 8.68, "card_hours": 0.14}, "searches, and other runs": {"core_hours": 97.78, "card_hours": 0.11}}}